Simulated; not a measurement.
{"formula": "Na3Sb", "space_group": "P6_3/mmc", "property": "the gap and the moments in a hybrid functional", "method": {"name": "a hybrid functional, starting from the crystal as relaxed in r²SCAN+rVV10", "program": "dft", "settings": {"hybrid": "PBE0"}, "run_in": "PBE0", "as_run": ["The DFT code calculated the crystal as relaxed in r²SCAN+rVV10, with no atom moved, in PBE0, which has 25% exact exchange at every range, with the rest of exchange and correlation from PBE."], "in_general": "Bands and any moments are made self-consistent in the hybrid from the ground state's magnetic order, with atoms held and without spin–orbit coupling. The less a crystal screens, the more exact exchange it needs. In our tests against 125 nonmagnetic solids' measured gaps, HSE06 was mostly nearer where PBE0 gave under 5 eV, which averaged 0.5 too wide. PBE0 was nearer above. Beyond 6.5 eV both fell short. The DFT code gives the levels and the moments, and our own scripts find the band edges among them."}, "notes": ["The DFT code calculated the crystal as relaxed in r²SCAN+rVV10, with no atom moved, in PBE0, which has 25% exact exchange at every range, with the rest of exchange and correlation from PBE."], "structure": {"cell": {"a": 5.305, "c": 9.436}, "sites": [["Na", "2b", 0, 0, 0.25], ["Na", "4f", "1/3", "2/3", 0.5832], ["Sb", "2c", "1/3", "2/3", 0.25]], "relaxed_in": "r²SCAN+rVV10", "starting_structure": "a measured one from the Crystallography Open Database"}, "values": {"band_gap_by_PBE0_in_eV": 1.6}, "notes_on_the_results": {"notes": ["Band gap (PBE0): 1.60 eV, direct, at Γ. r²SCAN+rVV10's own gap is 0.98 eV, and direct."]}, "run_times": {"this_calculation": ["PBE0 single point (8 atoms, 75 k-points): 10 s on 16 vCPUs (Intel Xeon).", "PBE0 single point with band energies (8 atoms, 75 k-points, bands at 3 k-points): 21 s on 16 vCPUs (Intel Xeon).", "Together these used 8.3 vCPU-minutes."]}}